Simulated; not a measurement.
{"formula": "TaNb6W", "space_group": "Amm2", "property": "optical response and colour of a metal", "method": {"name": "r²SCAN", "program": "dft", "known_error": "In our tests on 21 metals, its reflectance near 633 nm missed the measured one by 4 percentage points in the median, but by 19 to 28 in copper, TiN and AuAl₂, and in an earlier test by 38 in VN."}, "notes": ["The spectrum is that of independent particles, without local fields or spin–orbit coupling. The free electrons' damping isn't calculated, but taken as 0.1 eV. The transitions between bands are smeared by 0.1 eV, and their lifetimes, which would smooth peaks and dips, are left out.", "A reflectance is a flat surface's at normal incidence, and the colour is that of its mirror reflection in daylight. They and ε are means over polarisations. The film is free-standing and has that mean ε, and the sunlight is AM1.5G. The sphere is far smaller than the wavelength, and a value for a range is a mean over photon energy.", "The lowest plasmon is taken as the first energy at which ε₁ rises through zero with an ε₂ under 2, or under 5 if that zero is sharp. The strongest peak of energy loss can lie far higher. Over 8 eV ε₁ often grazes zero, so the plasmon can be many eV wide, and another zero could have counted. Its energy hasn't been tested against measurement."], "structure": {"cell": {"a": 4.636, "b": 6.577, "c": 9.283}, "sites": [["Ta", "2a", 0, 0, 0], ["Nb", "2a", 0, 0, 0.5001], ["Nb", "2b", 0.5, 0, 0.2469], ["Nb", "4d", 0, 0.2456, 0.7498], ["Nb", "4e", 0.5, 0.2474, 0.5001], ["W", "2b", 0.5, 0, 0.7524]], "relaxed_in": "r²SCAN", "starting_structure": "a calculated one from the Alexandria database"}, "values": {"unscreened_plasma_energy_of_free_electrons_eV": 7.36, "least_unscreened_plasma_energy_over_polarisations_eV": 6.87, "polarisation_of_plasmon_and_onset": "along b", "lowest_plasmon_eV": 13.71, "interband_onset_eV": null, "reflectance_percent": {"450 nm": 55, "550 nm": 54, "633 nm": 55, "650 nm": 55}, "permittivity_at_633_nm": {"ε1": -1.5, "ε2": 19}, "interband_ε2": {"0.5 eV": 43, "0.75 eV": 14, "1 eV": 8.8, "1.25 eV": 9.9, "1.5 eV": 13, "2 eV": 19, "3 eV": 20, "5 eV": 24}, "plasmonic_quality_−ε1/ε2_at_633_nm": 0.08, "colour_CIELAB": {"L*": 78, "a*": 1, "b*": -1, "C*": 2}, "sunlight_absorbed_by_an_opaque_piece_percent": 31, "daylight_through_a_10_nm_film_percent": 22, "width_of_hyperbolic_range_eV": 0.0, "absorption_of_a_small_sphere_in_water_um2_per_um3": {"400 to 700 nm": 13, "700 to 1350 nm": 4.9}, "mean_interband_ε2_from_800_to_2500_nm": 14}, "ground_state": {"method": "r²SCAN", "program": "dft", "energy_above_hull_meV_per_atom": 24, "magnetic_order": "none"}, "notes_on_the_results": {"notes": ["The free electrons' plasma energy is 7.36 eV (6.9 along a, 8.2 along b and 6.9 along c). The plasmon is given for light polarised along b, where the crystal conducts best. That polarisation's ε₁ first rises through zero at 2.26 eV, but with an ε₂ of 20 that is too damped to count as a plasmon. The lowest zero that is sharp, or has little loss, is the plasmon at 13.71 eV.", "Up to 8 eV, the mean ε₂ of the transitions between bands has local peaks of 21 at 2.8 eV and 24 at 5.0 eV. For light polarised along b, the ε₂ of the transitions between bands is already over 1 at 0.3 eV, the lowest energy that is looked at, so no onset is given. A clear window, in which it stays under 1 just above the plasmon, is looked for only where the plasmon lies under 5 eV.", "Between 0.5 and 5 eV, a small sphere of it in water absorbs with its most prominent peak at 3.86 eV, where its cross-section for each volume is 28 μm² per μm³ and ε is 0.43 + 14i for the polarisation that absorbs most. The sphere's plasmon needs ε₁ near −3.5 and a small ε₂.", "From 2.65 eV to 2.76 eV, ε₁ is negative for one polarisation and positive for another, and that is the widest of several such stretches. But to count as hyperbolic it has to be larger in size than ε₂ in both, and no such range is 0.05 eV wide. Within that stretch it comes nearest at 2.73 eV, where ε is −0.43 + 21i along a, 0.42 + 22i along b and 0.17 + 21i along c.", "The remaining notes are on the crystal's structure and ground state.", "Another structure of this formula, one from OQMD in space group P4/mmm, lies 5 meV per atom below the crystal."]}, "run_times": {"this_property": ["r²SCAN single point with independent-particle optics (8 atoms, 420 k-points, 210-point k-mesh for the optics, 139 bands, k·p interpolation between the k-points): 3.3 min on 4 vCPUs (Intel Xeon)."]}}